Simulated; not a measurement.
{"formula": "Ca2Mg2CuP3", "space_group": "P6_3/mmc", "property": "Seebeck coefficient against doping and temperature", "of": {"carriers": "electrons"}, "method": {"name": "Boltzmann equation at a constant relaxation time, on HSE06's bands with spin–orbit coupling, as our own script fitted them to its levels and r²SCAN's", "program": "The DFT code and BoltzTraP2 26.3.1", "known_error": "In our tests on 16 doped crystals with gaps under 1 eV in r²SCAN, it missed 66 measured coefficients by 20 μV/K in the median, and nine in ten by under 70. Our checks add no k-points between the lines that a note describes, so a value can occasionally be off by several times what they show, above all where many bands cross near an edge, as in a supercell."}, "notes": ["Each mass is that of one parabolic band with as many electrons and the same conductivity or Seebeck coefficient.", "The values without an axis are for grains of all orientations side by side.", "While one sign of carrier conducts, the coefficient depends on how the relaxation time changes with energy, and not on its length. The second set of values has scattering in proportion to the density of states, which in doped crystals missed measurements by more, nearly always falling short, and sometimes had the wrong sign.", "The highest power factor is sought among the dopings of 10¹⁷ to 10²¹ per cm³ that give the coefficient the carriers' own sign, and leave the Fermi level within 0.5 eV of the gap.", "Doping only moves the Fermi level in the static crystal's bands, which is crude at 10²¹ per cm³. Phonon drag and polarons are left out, and whether the crystal can be so doped or so heated isn't calculated."], "caution": "Some of these results are doubtful; see the notes after them.", "structure": {"cell": {"a": 4.142, "c": 21.77}, "sites": [["Ca", "4e", 0, 0, 0.1615], ["Mg", "4f", "1/3", "2/3", 0.543], ["Cu", "2c", "1/3", "2/3", 0.25], ["P", "2d", "1/3", "2/3", 0.75], ["P", "4f", "1/3", "2/3", 0.0796]], "relaxed_in": "r²SCAN", "starting_structure": "a calculated one, made by putting other elements into a structure from the Materials Project or the Crystallography Open Database and relaxing it with the learned potential PET-OMat"}, "values": {"net_doping_per_cm3": [1e+18, 1e+19, 1e+20, 1e+21], "seebeck_coefficient_microvolt_per_K": {"300 K": [-492, -296, -121, -33], "600 K": [-582, -384, -196, -69], "900 K": [-630, -442, -250, -103]}, "seebeck_coefficient_with_scattering_by_density_of_states_microvolt_per_K": {"300 K": [-448, -254, -84, 9], "600 K": [-529, -332, -144, -4], "900 K": [-563, -378, -186, -26]}, "seebeck_coefficient_by_axis_microvolt_per_K": {"a": {"300 K": [-494, -298, -122, -36], "600 K": [-584, -386, -198, -73], "900 K": [-632, -446, -254, -107]}, "c": {"300 K": [-486, -290, null, null], "600 K": [null, null, null, null], "900 K": [null, null, null, null]}}, "conductivity_over_relaxation_time_1e18_per_ohm_m_s": {"300 K": [0.077, 0.77, 7.5, 54], "600 K": [0.072, 0.72, 7.0, 52], "900 K": [0.066, 0.65, 6.3, 49]}, "conductivity_over_relaxation_time_by_axis_1e18_per_ohm_m_s": {"a": {"300 K": [0.095, 0.95, 9.4, 71], "600 K": [0.091, 0.91, 8.9, 69], "900 K": [0.084, 0.83, 8.1, 64]}, "c": {"300 K": [0.04, 0.4, null, null], "600 K": [null, null, null, null], "900 K": [null, null, null, null]}}, "undoped_seebeck_coefficient_microvolt_per_K": {"600 K": null, "900 K": null}, "undoped_seebeck_coefficient_with_scattering_by_density_of_states_microvolt_per_K": {"600 K": null, "900 K": 128}, "undoped_seebeck_coefficient_by_axis_microvolt_per_K": {"a": {"600 K": 31, "900 K": 41}, "c": {"600 K": null, "900 K": null}}, "undoped_conductivity_over_relaxation_time_1e18_per_ohm_m_s": {"600 K": 0.00014, "900 K": 0.0099}, "undoped_conductivity_over_relaxation_time_by_axis_1e18_per_ohm_m_s": {"a": {"600 K": 0.00019, "900 K": 0.014}, "c": {"600 K": null, "900 K": null}}, "undoped_carriers_of_each_sign_per_cm3": {"600 K": 990000000000000.0, "900 K": 7.7e+16}, "fermi_level_above_the_conduction_band_bottom_eV": {"300 K": [-0.08, -0.02, 0.07, 0.31], "600 K": [-0.22, -0.1, 0.04, 0.29], "900 K": [-0.39, -0.21, -0.01, 0.27]}, "conductivity_mass_in_electron_masses": {"300 K": [0.37, 0.37, 0.37, 0.52], "600 K": [0.39, 0.39, 0.4, 0.54], "900 K": [0.43, 0.43, 0.45, 0.58]}, "seebeck_mass_in_electron_masses": {"300 K": [0.99, 0.99, 0.98, 1.1], "600 K": [0.99, 0.99, 1.0, 1.2], "900 K": [1.0, 1.0, 1.1, 1.2]}, "highest_power_factor_over_relaxation_time_1e10_W_per_m_K2_s": {"300 K": 11, "600 K": 29, "900 K": 52}, "doping_at_that_power_factor_per_cm3": {"300 K": 8e+19, "600 K": 2e+20, "900 K": 5e+20}, "seebeck_coefficient_at_that_power_factor_microvolt_per_K": {"300 K": -138, "600 K": -139, "900 K": -133}, "gap_of_these_bands_eV": 1.15}, "ground_state": {"method": "r²SCAN", "program": "dft", "energy_above_hull_meV_per_atom": 15, "magnetic_order": "none"}, "notes_on_the_results": {"notes": ["The bands are r²SCAN's, corrected by a fit to HSE06's own levels at 34 k-points. Near the edges the fit misses a point that is left out of it by about 7 meV, on average.", "The bands have a gap of 1.15 eV, against a gap of 0.73 eV in r²SCAN with spin–orbit coupling.", "The sums count the calculated bands' states within 1.2 eV of the band edges, with BoltzTraP2's limit on the Fermi function's argument (fd._FD_XMAX) set to 60. For the second set, our script finds the mean squared velocity at each energy in bins of 0.005 meV, on up to eight randomly shifted k-meshes.", "BoltzTraP2 interpolated the bands from 240 k-points that symmetry leaves distinct, and misses further points near the edges by about 3 meV. The crystal's lattice planes lie up to 21.8 Å apart, so each k-point near a band edge was put on a line of 16 across the zone, at right angles to those planes. As a check, the sums were repeated with lines of half as many, and with a Fourier series that is smoother from one line to the next, each time with other random shifts. That changes the given tables of Seebeck coefficients and conductivities by 5% or less, with a coefficient's size taken as at least 86 μV/K and at most 500. Any that it changes by over 5%, or doesn't give, is null, as is an axis's coefficient wherever its conductivity is. So is any mass or power factor that rests on one, or itself changes by over 10%, or whose best doping isn't settled.", "The undoped crystal's own electrons and holes change the coefficient by 10 μV/K or more up to 10¹⁸ per cm³ at 900 K, and the second set's often at heavier doping and lower temperature too. Those values hang on the gap, and on giving electrons and holes the same relaxation time.", "The undoped values hang on the gap, and the coefficient above all on the assumption that electrons and holes have the same relaxation time. At 600 and 900 K they hold only for a perfect crystal, since a real one's defects can outnumber so few carriers. At 300 K so few carriers cross the gap that they aren't given.", "The remaining notes are on the crystal's structure and ground state.", "At its size, the gap in r²SCAN is typically 20 to 40% too narrow, by our tests, and can be under half the real one."]}, "run_times": {"this_property": ["r²SCAN+SOC single point with band energies, 5 runs (16 atoms, 98 k-points): from 8 s (bands at 4 k-points) to 47 s (bands at 36 k-points) on 16 vCPUs, summing to 2.3 min.", "Gaussian-process model of a hybrid's correction to the bands, 3 runs: 1 s each on 4 vCPUs (Intel Xeon), summing to 3 s.", "HSE06+SOC single point with band energies, 3 runs (16 atoms, 16 k-points, light settings): from 1.9 min (bands at 9 k-points) to 2.2 min (bands at 12 k-points) on 32 vCPUs (Intel Xeon), summing to 6.2 min.", "r²SCAN+SOC single point with band energies, 2 runs (16 atoms, 98 k-points, bands at 76 k-points): 89 s to 2.3 min each on 16 vCPUs (Intel Xeon).", "BoltzTraP2, band interpolation and Boltzmann transport, 3 runs (16 atoms, 9 bands): from 13 s (136 irreducible k-points) to 36 s (240 irreducible k-points) on 4 vCPUs (AMD EPYC), summing to 82 s.", "Together these used 5.0 vCPU-hours."]}}